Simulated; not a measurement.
{"material": "amorphous Si₅₄Ge₂₂Ti₁₆B₈ oxide", "nominal_atomic_percent": {"B": 2.7, "Ge": 7.43, "O": 66.22, "Si": 18.24, "Ti": 5.41}, "how_its_cells_were_made": "The learned potential PET-MAD-S 1.6 cooled 6 melts of about 99 atoms (starting temperature 4100 to 4500 K) at 110 to 120 K/ps, with its pressure corrected to DFT's, to 45% of their starting temperature, and then to 300 K in a few ps. VASP, in r²SCAN+rVV10 without spin, then relaxed each glass's atoms and volume at 0 K. Springs kept the hot anions from pairing. So fast a quench leaves more disorder than a real glass has, and the composition may really crystallise or unmix.", "cell": "Number 1 of 6. One cell's values scatter about the glass's.", "atoms_in_the_cell": {"B": 2, "Ge": 7, "O": 65, "Si": 18, "Ti": 6}, "structure": {"method": "A learned potential's quench, last relaxed in r²SCAN+rVV10 by our DFT code.", "cubic_cell_side_angstrom": 11.02, "positions_angstrom": {"B": [[2.39, 1.57, 1.05], [10.66, 3.58, 3.31]], "Ge": [[6.7, 7.59, 9.43], [7.66, 5.34, 0.16], [7.61, 3.97, 5.95], [4.77, 10.85, 7.12], [7.67, 9.53, 7.09], [2.51, 6.5, 6.04], [4.78, 5.75, 7.93]], "O": [[6.4, 6.28, 8.28], [4.87, 4.85, 2.95], [5.71, 6.88, 4.62], [6.12, 4.09, 5.03], [8.03, 8.07, 6.19], [8.37, 4.35, 9.94], [3.05, 6.15, 4.41], [2.06, 6.65, 0.29], [5.19, 10.7, 10.56], [2.13, 2.28, 2.21], [9.74, 2.58, 2.88], [1.52, 5.22, 6.66], [5.01, 1.5, 7.56], [3.24, 10.84, 6.29], [0.22, 9.62, 7.81], [7.11, 3.21, 7.42], [9.55, 9.78, 9.87], [8.41, 2.66, 5.07], [5.67, 2.13, 0.64], [6.07, 4.78, 0.48], [8.52, 5.43, 6.11], [10.45, 4.46, 8.27], [1.53, 8.8, 4.07], [10.83, 0.88, 9.02], [0.92, 2.74, 6.97], [10.8, 10.2, 2.63], [7.01, 3.05, 2.83], [4.63, 4.15, 7.24], [7.79, 7.0, 10.64], [4.65, 7.56, 2.63], [3.95, 5.86, 9.47], [5.5, 3.28, 9.43], [4.62, 2.33, 3.49], [6.31, 10.37, 6.36], [0.04, 4.56, 2.47], [10.13, 7.07, 4.8], [10.4, 7.58, 2.14], [8.57, 5.38, 1.65], [0.57, 8.93, 0.25], [5.93, 0.01, 2.03], [1.83, 4.19, 9.11], [10.54, 5.59, 10.74], [4.44, 9.67, 8.34], [0.36, 0.98, 4.99], [0.07, 3.56, 4.59], [3.65, 3.86, 0.29], [10.53, 3.02, 10.51], [10.19, 7.19, 7.41], [3.98, 6.86, 6.89], [5.28, 8.07, 10.3], [1.62, 1.56, 10.96], [2.94, 0.28, 3.6], [2.45, 2.58, 4.84], [8.92, 10.73, 7.44], [8.16, 0.62, 3.37], [10.3, 0.62, 0.56], [8.31, 9.82, 1.44], [2.95, 9.1, 10.45], [3.51, 0.77, 1.09], [6.87, 9.16, 3.52], [7.25, 9.04, 8.7], [1.25, 7.54, 9.06], [1.58, 7.92, 6.44], [9.8, 9.7, 4.82], [4.46, 9.21, 4.62]], "Si": [[0.94, 2.44, 5.39], [8.26, 2.3, 3.5], [5.07, 0.65, 0.82], [5.2, 3.52, 10.98], [0.53, 8.05, 7.7], [7.3, 10.37, 2.52], [0.95, 4.17, 7.75], [5.56, 2.96, 7.87], [5.64, 3.58, 3.58], [4.5, 6.26, 3.65], [9.99, 4.36, 9.82], [3.06, 1.88, 3.52], [4.44, 9.41, 9.93], [1.71, 8.07, 10.55], [9.2, 6.93, 6.12], [0.07, 1.52, 10.5], [10.11, 10.52, 8.54], [5.54, 8.32, 3.83]], "Ti": [[10.82, 8.45, 3.74], [10.13, 0.13, 3.94], [2.67, 5.14, 10.42], [2.83, 9.95, 4.75], [10.03, 9.85, 0.61], [10.3, 5.89, 1.51]]}}, "density": {"method": "The volume that VASP's r²SCAN+rVV10 gave after the learned potential's quench.", "known_error": "It was 4% from the measured density (root mean square) in 45 oxide glasses and dense films.", "g_per_cm3": 2.93}, "thermal_conductivity": {"method": "Calculated by the harmonic theory of Allen and Feldman, in r²SCAN+rVV10 without spin, by our plane-wave PAW DFT code. That relaxed the cell's atoms again at its volume, to 0.003 eV/Å, and found its force constants by perturbation theory, at 500 eV and Γ. They were interpolated to 4×4×4 wavevectors, with the long-ranged forces of the Born charges. A mode's diffusivity sums its couplings to the others by the heat flux, and we gave that sum's delta function a Gaussian's standard deviation of 1.4 meV, which is four spacings of the lower half of the modes. The modes have Bose–Einstein statistics, and the structure is frozen at every temperature. Anharmonicity, the long free paths of sound waves, any electrons' heat and a film's interfaces are left out.", "known_error": "It usually reads low, and it failed its check on films. For about 55 bulk oxide glasses at room temperature, it gave a median 0.8 of the measured value, and 0.65 to 1.1 for eight in ten. About a quarter of those were measured as diffusivities, which we multiplied by our own heat capacities. For 19 oxide and nitride films the median was 0.8 too, but that range was 0.5 to 1.6, and it predicted the changes between one laboratory's films no better than assuming none. In–Zn and In–Ga–Zn oxides read 0.45 to 0.75, and no oxide of Hf or Zr could be checked. Other temperatures are nearly unchecked, and the cold values can be much lower still, as Si₃N₄'s was at 100 K.", "cautions": ["Some of these results are doubtful; see the notes after them."], "at_300_k_w_per_m_k": 0.838, "along_x_y_and_z_at_300_k_w_per_m_k": [0.855, 0.969, 0.689], "by_temperature_w_per_m_k": {"100 K": 0.477, "150 K": 0.624, "200 K": 0.719, "250 K": 0.787, "300 K": 0.838, "400 K": 0.908, "500 K": 0.952, "600 K": 0.982}, "notes_on_the_results": {"cautions": ["In this cell, some interpolated modes away from Γ are imaginary, and are left out."]}}, "dielectric_response": {"method": "Perturbation theory in r²SCAN+rVV10 by our DFT code, on a shifted 2×2×2 mesh, with the ions' part from the harmonic modes at Γ. One soft mode can dominate that part in a cell.", "known_error": "These weren't themselves checked against measurements. In 356 oxide cells both constants were a median 2% above those of a method in VASP, whose static constant erred by about 25% against measured oxides. That one was 1.6 to 1.8 times too high for five of nine films with much La or Zr, and only 0.4 to 0.6 of the four highest measured constants, those of Nb₂O₅, SrTa₂O₆, LaLuO₃ and a bismuth borate.", "electronic_dielectric_constant": 2.72, "static_dielectric_constant": 5.9, "mean_born_charges_e": {"B": 2.42, "Ge": 3.35, "O": -1.76, "Si": 3.44, "Ti": 4.01}}, "run_times": ["r²SCAN+rVV10 relaxation, perturbation theory with a field and Allen–Feldman sums in our DFT code (98 atoms): 465 s on 16 vCPUs (AMD EPYC)."]}